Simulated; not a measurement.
{"formula": "Y2CoNiSi4", "space_group": "Amm2", "property": "plasma frequency and Fermi velocity", "method": {"name": "r²SCAN", "program": "The DFT code and BoltzTraP2 26.3.1", "known_error": "In our tests on 28 metals, its plasma frequencies missed the measured ones by 13% in the median and were mostly too high, most of all in the magnets Fe and FeSn, at 1.7 and 2.6 times the measured."}, "notes": ["BoltzTraP2 interpolated the bands from 264 irreducible k-points. The sums over the Fermi surface are at 300 K, without spin–orbit coupling. The plasma frequency is Drude's, unscreened. All electrons are taken to have one mean free path λ, which isn't calculated. Correlations that make electrons heavier are left out."], "values": {"plasma_frequency_eV": 4.55, "rms_fermi_velocity_1e5_m_per_s": 5.66, "resistivity_times_mean_free_path_1e-16_ohm_m2": 14.0, "lowest_plasma_frequency_eV": 2.56, "highest_plasma_frequency_eV": 5.49, "resistivity_times_mean_free_path_along_best_axis_1e-16_ohm_m2": 9.49, "resistivity_times_mean_free_path_along_worst_axis_1e-16_ohm_m2": 42.5}, "structure": {"cell": {"a": 3.969, "b": 4.017, "c": 16.177}, "sites": [["Y", "2a", 0, 0, 0], ["Y", "2b", 0.5, 0, 0.2149], ["Co", "2a", 0, 0, 0.7886], ["Ni", "2b", 0.5, 0, 0.4299], ["Si", "2a", 0, 0, 0.3567], ["Si", "2a", 0, 0, 0.6513], ["Si", "2b", 0.5, 0, 0.5678], ["Si", "2b", 0.5, 0, 0.8564]], "relaxed_in": "r²SCAN", "starting_structure": "a calculated one from the Open Quantum Materials Database"}, "ground_state": {"method": "r²SCAN", "program": "dft", "energy_above_hull_meV_per_atom": 0, "magnetic_order": "none"}, "notes_on_the_results": {"notes": ["The plasma frequency is 5.49 eV along a, 5.03 along b and 2.56 along c, with a root mean square of 4.55. On their own k-mesh, these sums have 0.40 states per eV and atom at the Fermi level.", "The resistivity times λ is 9.49 × 10⁻¹⁶ Ω m² along a, 11.7 along b and 42.5 along c, with a harmonic mean of 14.0."]}, "run_times": {"this_property": ["r²SCAN single point with band energies (8 atoms, 360 k-points, bands at 102 k-points): 27 s on 4 vCPUs (AMD EPYC).", "r²SCAN single point with band energies, 2 runs (8 atoms, 360 k-points): 11 s (bands at 264 k-points) and 14 s (bands at 320 k-points) on 16 vCPUs (AMD EPYC).", "BoltzTraP2, band interpolation and Boltzmann transport, 2 runs (8 atoms): 4 s (5 bands, 102 irreducible k-points) and 5 s (6 bands, 264 irreducible k-points) on 4 vCPUs (AMD EPYC).", "Together these used 9.1 vCPU-minutes."]}}